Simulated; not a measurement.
{"formula": "YIrP", "space_group": "P6_3/mmc", "property": "orbital make-up of the electronic states", "method": {"name": "r²SCAN, with Löwdin's projections of the states", "program": "our DFT code", "known_error": "In our tests on 61 crystals, our DFT code and VASP agreed within 0.05 eV on a centre and 1 point on a share nine times in ten, but another choice of orbitals often changes a share by 10 to 60% of itself, and typically moves a centre by 0.1 eV, or by 0.3 for an early metal's d and 0.7 for a metal's p."}, "notes": ["Our DFT code projects the states on free atoms' orbitals, made orthogonal by Löwdin's method, and our own script averages over energy, so counts and shares are approximate.", "A shell's centre is the mean energy of the middle 80% of its filled states, over all its element's atoms, and its marks are the means around their 10% and 90% points. Its count includes its share of the bonds, so a formally empty shell has one too.", "Energies are from the Fermi level, and states are counted down to −12 eV, or −17 for Y 4d and P 3p. A shell may have gaps between its marks, so its centre is a mean and needn't be a level. Weight in a distant band can pull a mark far out, and the centre too.", "Densities of states are of both spins, and are converged to about 5%, except beside narrow peaks and in dips. Those at the Fermi level are averaged over about 0.1 eV, so beside a steep edge they take in its tail.", "The rest of the states lies in shells that aren't named, such as most elements' outer s, or in no orbital, as between the atoms. Most metals' empty p shells aren't projected on, so their neighbours' counts and shares take in part of that weight.", "The d shell of Y is wide enough to take in part of the neighbours' states, so its weight in the filled states and at the Fermi level can be too high.", "These states are calculated without spin–orbit coupling, which would split Ir 5d."], "caution": "The crystal's structure or ground state is in some doubt; see the notes after the results.", "values": {"filled_shells": {"Y 4d": {"electrons_per_atom": 2.0, "centre_eV": -2.87, "lower_mark_eV": null, "upper_mark_eV": -0.4}, "Ir 5d": {"electrons_per_atom": 8.1, "centre_eV": -3.15, "lower_mark_eV": -5.7, "upper_mark_eV": -1.0}, "P 3p": {"electrons_per_atom": 3.7, "centre_eV": -4.54, "lower_mark_eV": -6.5, "upper_mark_eV": -0.8}}, "states_at_the_fermi_level_per_eV_per_atom": 0.57, "mean_states_per_eV_per_atom_in_ranges_from_the_fermi_level": {"−1.5 to 0 eV": 0.67, "−0.3 to 0 eV": 0.66, "0 to 0.3 eV": 0.49, "0 to 1.5 eV": 0.44}, "shares_at_the_fermi_level_percent": {"Y 4d": 36, "Ir 5d": 33, "P 3p": 20, "the rest": 12}, "states_at_the_fermi_level_per_eV_per_atom_of_its_element": {"Y 4d": 0.61, "Ir 5d": 0.56, "P 3p": 0.34}}, "structure": {"cell": {"a": 3.988, "c": 8.223}, "sites": [["Y", "2a", 0, 0, 0], ["Ir", "2c", "1/3", "2/3", 0.25], ["P", "2d", "1/3", "2/3", 0.75]], "relaxed_in": "r²SCAN", "starting_structure": "a calculated one from the Alexandria database"}, "ground_state": {"method": "r²SCAN", "program": "our DFT code", "energy_above_hull_meV_per_atom": 41, "magnetic_order": "none"}, "notes_on_the_results": {"notes": ["Part of Y 4d lies far down, among the s bands, which pull its lower mark down to −8.3 eV, so that isn't given as a value.", "Within 1.5 eV of the Fermi level the density of states, per eV and atom and averaged over about 0.1 eV, is highest (0.75) at −1.35 eV. It stays above half of that from −1.58 to +1.33 eV, which reaches beyond those 1.5 eV. Within 1.5 eV of the Fermi level it is lowest (0.36) at +1.40 eV.", "The remaining notes are on the crystal's structure and ground state.", "The crystal lies 41 meV per atom above another structure of this formula, one from Alexandria in space group P2_13."]}, "run_times": {"this_property": ["Our DFT code, r²SCAN single point with density of states (6 atoms, 500 k-points, 2,888-point k-mesh for the density of states): 38 s on 4 vCPUs (Intel Xeon)."]}}